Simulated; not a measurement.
{"formula": "CaAl2", "space_group": "Fd-3m", "property": "relaxed structure and ground state", "method": {"name": "rVV10", "program": "VASP 6.6.1", "in_general": "The crystal is relaxed with density functional theory in VASP, a plane-wave PAW code, using rVV10, a nonlocal van der Waals functional, with spin. DFT starts from a learned potential's guess (PET-MAD or PET-OMat) where that lies near the starting structure, and from the starting structure too where the guess goes far. A few collinear magnetic orders are tried wherever a moment survives, and the relaxation keeps the starting symmetry unless such an order lowers it. All this is at 0 K, for perfectly ordered crystals, without zero-point energy, spin–orbit coupling or a Hubbard U. VASP gives the energies, forces and stresses, and our own optimiser moves the atoms and the cell, with the stress corrected for the finite cutoff."}, "structure": {"origin_choice": 2, "cell": {"a": 7.974}, "sites": [["Ca", "8a", 0.125, 0.125, 0.125], ["Al", "16d", 0.5, 0.5, 0.5]], "relaxed_in": "rVV10", "starting_structure": "a measured one from the Crystallography Open Database", "before_relaxation": {"space_group": "Fd-3m", "origin_choice": 2, "cell": {"a": 8.02}, "sites": [["Ca", "8a", 0.125, 0.125, 0.125], ["Al", "16d", 0.5, 0.5, 0.5]]}}, "values": {"volume_Å3_per_atom": 21.13, "density_g_per_cm3": 2.46, "formation_energy_eV_per_atom": -0.34, "band_gap_eV": 0.0, "magnetic_order": "none"}, "measured": ["Measured at an unlisted temperature: a = 8.020 Å (Zeitschrift für Kristallographie 100, 540, 1939; COD 1010450). Cells that old were often given in kX units, and so may be 0.2% too short. The relaxed volume is 1.7% smaller."], "notes_on_the_results": {"notes": ["Relaxed CaAl₂: space group Fd-3m, 6 atoms in the primitive cell, 21.13 Å³ per atom, 2.46 g/cm³", "Neighbours: Ca has 12 Al at 3.31 Å and 4 Ca at 3.45 Å. Al has 6 Al at 2.82 Å and 6 Ca at 3.31 Å [icosahedron].", "Formation energy: −0.340 eV per atom, from fcc Ca (space group Fm-3m) and fcc Al (space group Fm-3m).", "Magnetism: no moments survive from a start with parallel spins.", "Band gap (rVV10): none, so it is a metal. The density of states at the Fermi level, averaged over about 0.1 eV, is 0.47 per eV per atom."]}, "run_times": {"this_calculation": ["VASP, rVV10 single point, 2 runs (6 atoms): 13 s (4×4×4 k-mesh, spin-polarised, light settings) and 20 s (7×7×7 k-mesh) on 16 vCPUs (AMD EPYC).", "The learned potential PET-OMat, finite-difference Hessian to precondition DFT's relaxation (6 atoms): 9 s on 4 vCPUs (AMD EPYC).", "VASP, rVV10 relaxation (6 atoms, 6×6×6 k-mesh, 4 steps): 39 s on 16 vCPUs (AMD EPYC).", "VASP, rVV10 single point with band energies (6 atoms, 7×7×7 k-mesh, bands at 45 k-points): 29 s on 16 vCPUs (AMD EPYC).", "Together these used 28 vCPU-minutes."]}}